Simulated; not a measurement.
{"formula": "CaSnO3", "space_group": "Imma", "property": "band gap under pressure", "method": {"name": "r²SCAN, from cells of slightly less and more volume with the shape and atoms relaxed, at 0 K", "program": "dft", "known_error": "In our tests of r²SCAN on nine mostly stiff crystals without moments, the gap's dE/d ln V was on average 1.0 eV from the measured one and its dE/dP 7 meV per GPa, though a soft crystal's error per GPa can be many times that."}, "notes": ["The slopes leave out spin–orbit coupling, which can change them.", "The remaining notes are on the crystal's structure and ground state.", "The gap in r²SCAN is typically 20 to 30% too narrow, by our tests."], "structure": {"cell": {"a": 5.64, "b": 7.916, "c": 5.608}, "sites": [["Ca", "4e", 0, 0.25, 0.4782], ["Sn", "4a", 0, 0, 0], ["O", "4e", 0, 0.25, 0.8907], ["O", "8g", 0.25, 0.0618, 0.25]], "relaxed_in": "r²SCAN", "starting_structure": "a calculated one from the Open Quantum Materials Database"}, "values": {"gap_slope_with_pressure_meV_per_GPa": 65.4, "gap_slope_with_log_volume_eV": -10.9, "least_direct_gap_slope_with_log_volume_eV": -9.66, "hydrostatic_bulk_modulus_GPa": 168}, "measured": ["Measured on CaSnO3 (Pnma): bulk modulus 167.2 GPa (powder, ultrasonic interferometry).", "Measured on CaSnO3 (Pnma): bulk modulus 163 GPa."], "ground_state": {"method": "r²SCAN", "program": "dft", "energy_above_hull_meV_per_atom": 30, "band_gap_eV": 3.04, "band_gap_with_spin_orbit_eV": 3.04, "magnetic_order": "none"}, "notes_on_the_results": {"notes": ["With 2% less and more volume (steps of 0.02 in ln V), and the shape and atoms relaxed, the pressure changes by +3.50 and −3.20 GPa, which is a bulk modulus of 168 GPa. Each 1% of volume changes a by 0.37%, b by 0.39% and c by 0.25%.", "The r²SCAN gap changes by +222 meV when squeezed and by −216 meV when stretched, so dE/d ln V is −10.95 eV and dE/dP is 65.4 meV per GPa.", "The least direct gap changes by +195 meV when squeezed and by −192 meV when stretched, so its dE/d ln V is −9.66 eV and its dE/dP is 57.6 meV per GPa.", "The remaining notes are on the crystal's structure and ground state.", "The crystal lies 30 meV per atom above another structure of this formula, a measured one (COD 9015404) in space group Pnma."]}, "run_times": {"this_property": ["r²SCAN relaxation in a fixed cell, 6 runs (10 atoms, 300 k-points): from 5 s (1 step) to 11 s (4 steps) on 16 vCPUs (AMD EPYC), summing to 49 s.", "r²SCAN single point with band energies, 3 runs (10 atoms, 4×4×4 k-mesh): from 11 s (bands at 45 k-points) to 12 s (bands at 55 k-points) on 4 vCPUs (AMD EPYC), summing to 35 s.", "Together these used 15 vCPU-minutes."]}}